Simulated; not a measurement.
{"formula": "Cu2B2Se3S", "space_group": "C2", "property": "quasiparticle band gap", "method": {"name": "G₀W₀ from r²SCAN with the DFT code's correction for the incomplete basis, without phonons or spin–orbit coupling, but for the values that name the coupling", "program": "The DFT code, with the basis correction from", "known_error": "In our tests on 40 compounds of Cu, G₀W₀ from r²SCAN with the basis correction and the self-energy's diagonal alone missed 26 measured band gaps by 0.3 eV on average (by 14% in the median) and by 0.8 at worst, and was too wide in 6 and too narrow in 20. It lay from 0.19 eV below to 0.78 eV above the 14 measured optical gaps, which excitons can lower, and differed from them by 7% in the median. Spin–orbit coupling was included in those tests."}, "notes": ["For the gap with spin–orbit coupling, each band edge is moved as the coupling moves it in r²SCAN."], "structure": {"cell": {"a": 10.737, "b": 5.263, "c": 5.166, "beta": 117.81}, "sites": [["Cu", "4c", 0.1166, 0, 0.8531], ["B", "4c", 0.1214, 0.4779, 0.3818], ["Se", "2a", 0, 0.6847, 0], ["Se", "4c", 0.2494, 0.233, 0.2929], ["S", "2b", 0, 0.29, 0.5]], "relaxed_in": "r²SCAN", "starting_structure": "a calculated one from the Open Quantum Materials Database"}, "values": {"band_gap_eV": 2.51, "gap_type": "direct", "valence_top_at": "Γ", "conduction_bottom_at": "Γ", "least_direct_gap_eV": 2.51, "numerical_error_eV": 0.25, "quasiparticle_weight_at_valence_top": 0.75, "quasiparticle_weight_at_conduction_bottom": 0.79, "gap_between_the_same_states_in_r²SCAN_eV": 1.66, "gap_between_the_same_states_with_bare_exchange_eV": 9.4, "band_gap_with_spin_orbit_eV": 2.5, "least_direct_gap_with_spin_orbit_eV": 2.5}, "ground_state": {"method": "r²SCAN", "program": "dft", "energy_above_hull_meV_per_atom": 43, "band_gap_eV": 1.66, "magnetic_order": "none"}, "notes_on_the_results": {"notes": ["On 42 k-points, with the screening and the empty bands cut off at 100 eV, G₀W₀'s gap is an unconverged 2.02 eV between the final edge states. Extrapolating the mesh, from 16 and 42 points, changes that by +0.04 eV. The DFT code's own correction for the incomplete basis, taken from two further runs on that finer mesh, one without it and one with it and with the program's own choice of bands and screening cutoff, changes it by +0.45 eV. The numerical error is about ±0.25 eV, mostly from the basis. The basis's share of that error isn't measured for this crystal, but is taken as 40% of the correction, and at least 0.25 eV.", "The compact d levels of Cu converge very slowly with the basis in GW, so where they form a band edge, the gap rests on the DFT code's correction for that basis, and may be off by a few tenths of an eV.", "Spin–orbit coupling changes r²SCAN's gap by under 0.02 eV.", "As is usual, this G₀W₀ takes only the self-energy's diagonal, and linearises the quasiparticle equation. The weights Z are from the runs without the basis correction.", "The DFT code gives the quasiparticle levels and their correction for the basis, and our own scripts extrapolate them in k-points and interpolate them onto a denser mesh of k-points."]}, "run_times": {"this_property": ["G₀W₀@r²SCAN quasiparticle energies with their ground state, 2 runs (8 atoms, 342 bands, 100 eV screening cutoff): 17 s (16 k-points) and 45 s (42 k-points) on 4 vCPUs (AMD EPYC).", "r²SCAN single point with band energies (8 atoms, 72 k-points, bands at 16 k-points): 7 s on 4 vCPUs (Intel Xeon 6975P-C).", "G₀W₀@r²SCAN quasiparticle energies without the basis correction, with their ground state (8 atoms, 42 k-points, 342 bands, 100 eV screening cutoff): 41 s on 4 vCPUs (Intel Xeon).", "G₀W₀@r²SCAN quasiparticle energies with the basis correction, with their ground state (8 atoms, 42 k-points, 238 bands, 101 eV screening cutoff): 47 s on 4 vCPUs (Intel Xeon).", "r²SCAN+SOC single point with band energies (8 atoms, 72 k-points, with a search for the band edges over many further k-points): 18 s on 16 vCPUs (AMD EPYC).", "r²SCAN single point with band energies (8 atoms, 72 k-points, bands at 1 k-point): 9 s on 4 vCPUs (AMD EPYC).", "Together these used 16 vCPU-minutes."]}}